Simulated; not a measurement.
{"formula": "VCl2F", "space_group": "C2/m", "property": "electric field gradients and quadrupole couplings", "method": {"name": "r²SCAN+U+rVV10 (U = 1 eV on V)", "program": "dft", "known_error": "In our tests on 74 crystals, none a known magnet or with a U, 83 quadrupole couplings lay typically 10% from the measured ones, but small ones can be far off, and in four salts with nearly degenerate d orbitals Fe's Mössbauer splittings were mostly 1.6 to 3 times too large."}, "notes": ["The gradients are for atoms at rest. Vzz is the tensor's principal value of largest size. A coupling is the size of eQVzz/h, for the isotope's tabulated quadrupole moment Q (Stone, IAEA, INDC(NDS)-0833, 2021). A site's number counts its element's sites in the structure's order.", "The gradients are those of the magnetic state, whose order, uneven filling of the orbitals or slight distortion can give a site a gradient or an asymmetry that the structure's symmetry forbids. Where it makes a site's atoms differ, the largest is given. An NQR line leaves out the hyperfine field of that order, which would split it.", "The remaining notes are on the crystal's structure and ground state.", "In our tests on five chlorides and bromides, the gap in r²SCAN with a U was up to 1.5 eV too narrow. We have tested no fluoride, whose gap may be several eV too narrow.", "r²SCAN+U+rVV10 can choose the wrong magnetic order, or give one to a crystal that really has none.", "With a U, an order of the d orbitals can distort a crystal far more than it really does."], "caution": "The crystal's structure or ground state is in some doubt; see the notes after the results.", "values": {"sites": {"V": {"Vzz_1e21_V_per_m2": -8.46, "asymmetry": 0.26, "isotope": "51V", "quadrupole_coupling_size_MHz": 10.6, "highest_NQR_line_MHz": 2.26}, "Cl1": {"Vzz_1e21_V_per_m2": -8.44, "asymmetry": 0.4, "Vzz_axis": "along b", "isotope": "35Cl", "quadrupole_coupling_size_MHz": 16.7, "highest_NQR_line_MHz": 8.56}, "Cl2": {"Vzz_1e21_V_per_m2": -8.29, "asymmetry": 0.52, "Vzz_axis": "along b", "isotope": "35Cl", "quadrupole_coupling_size_MHz": 16.4, "highest_NQR_line_MHz": 8.55}, "F": {"Vzz_1e21_V_per_m2": 11.5, "asymmetry": 0.44}}}, "structure": {"cell": {"a": 12.128, "b": 3.851, "c": 6.906, "beta": 105.18}, "sites": [["V", "4i", 0.4999, 0, 0.2523], ["Cl", "4i", 0.3581, 0, 0.4272], ["Cl", "4i", 0.3608, 0, 0.9285], ["F", "4i", 0, 0, 0.7471]], "relaxed_in": "r²SCAN+U+rVV10 (U = 1 eV on V)", "starting_structure": "a guess, made by putting other elements into another crystal's structure, and relaxing or resizing it with learned potentials"}, "ground_state": {"method": "r²SCAN+U+rVV10", "program": "dft", "energy_above_hull_meV_per_atom": 0, "magnetic_order": "antiferromagnetic"}, "notes_on_the_results": {"notes": ["By Löwdin's projections, Cl1's p orbital along the axis of Vzz holds 1.90 electrons, and the two across it 1.77 each on average; Cl2's p orbital along the axis of Vzz holds 1.90 electrons, and the two across it 1.77 each on average. These counts move charge from anions to cations, so they compare only between sites with like neighbours, and to about 0.03 electron. In our tests an imbalance of under 0.2 electron followed the gradient poorly.", "The remaining notes are on the crystal's structure and ground state.", "The crystal's relaxation began in space group C2/m with 4 atoms in the primitive cell, and didn't keep that symmetry.", "The electrons with a U may settle in several states, and this is the lowest that a search found in this cell."]}, "run_times": {"this_property": ["r²SCAN+U+rVV10 single point with electric field gradients (16 atoms, 144 k-points, spin-polarised): 36 s on 16 vCPUs (Intel Xeon).", "r²SCAN+U+rVV10 single point (16 atoms, 144 k-points, spin-polarised): 35 s on 16 vCPUs (Intel Xeon).", "Together these used 19 vCPU-minutes."]}}